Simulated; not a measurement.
{"formula": "ScMo2O7F", "space_group": "P2/c", "property": "electronic permittivity and Born charges", "method": {"name": "HSE06 perturbation theory, with the ions held, on the structure from r²SCAN", "program": "dft", "known_error": "In our tests of HSE06 on 19 crystals without moments, the electronic permittivity was typically 2% from the measured one, and at worst 35% too low."}, "notes": ["The indices and the reflectance, at normal incidence, hold well below the gap and above the vibrations, and the polarisability is by Clausius and Mossotti's relation. A single permittivity is a mean over directions, and the single index and the reflectance follow from the mean electronic permittivity. The principal indices are listed lowest first, and the birefringence is their spread.", "Tensors have x along a and y in the plane of a and b, and a Born tensor is that of the atom at its site's listed position, with a row for each direction of the field. An element's sites are numbered in the structure's order.", "The structure's stability wasn't tested in HSE06.", "The remaining notes are on the crystal's structure and ground state.", "The gap in r²SCAN is typically 20 to 30% too narrow, by our tests."], "values": {"electronic_permittivity": 4.0, "refractive_index": 2.0, "principal_refractive_indices": [1.936, 1.957, 2.106], "birefringence": 0.169, "reflectance_below_the_gap": 0.111, "electronic_polarisability_Å3_per_formula_unit": 17.2, "electronic_permittivity_tensor": [[3.75, 0, -0.01], [0, 3.83, 0], [-0.01, 0, 4.43]], "born_charges_e": [{"site": "Sc", "mean": 4.72, "tensor": [[3.73, 0, 0], [0, 5.44, 0], [-0.05, 0, 4.98]]}, {"site": "Mo", "mean": 5.87, "tensor": [[5.83, 0.3, -0.05], [0.45, 4.75, -0.42], [-0.03, -1.17, 7.03]]}, {"site": "O1", "mean": -2.68, "tensor": [[-1.07, 0, 0.49], [0, -1.82, 0], [0.84, 0, -5.15]]}, {"site": "O2", "mean": -2.45, "tensor": [[-0.99, -0.13, -0.42], [-0.22, -2.08, -0.06], [-0.6, -0.8, -4.28]]}, {"site": "O3", "mean": -1.9, "tensor": [[-0.84, -0.56, 0.24], [-0.5, -3.43, 0.94], [0.25, 1.17, -1.43]]}, {"site": "O4", "mean": -1.8, "tensor": [[-4.06, 0.18, -0.01], [0.32, -0.56, 0.05], [0, -0.05, -0.78]]}, {"site": "F", "mean": -1.49, "tensor": [[-2.55, 0, -0.02], [0, -1.0, 0], [-0.02, 0, -0.92]]}]}, "structure": {"cell": {"a": 4.054, "b": 6.325, "c": 11.219, "beta": 90.32}, "sites": [["Sc", "2e", 0, 0.2154, 0.25], ["Mo", "4g", 0.0908, 0.3185, 0.5927], ["O", "2e", 0, 0.5608, 0.25], ["O", "4g", 0.0018, 0.3458, 0.069], ["O", "4g", 0.0153, 0.0574, 0.6325], ["O", "4g", 0.4875, 0.3334, 0.9046], ["F", "2f", 0.5, 0.2138, 0.25]], "relaxed_in": "r²SCAN", "starting_structure": "a guess, made by putting other elements into another crystal's structure, and relaxing or resizing it with learned potentials"}, "ground_state": {"method": "r²SCAN", "program": "dft", "energy_above_hull_meV_per_atom": 0, "magnetic_order": "none"}, "run_times": {"this_property": ["HSE06 single point (22 atoms, 12 k-points): 14 s on 16 vCPUs (AMD EPYC).", "HSE06 DFPT permittivity and Born charges with their ground state (22 atoms, 12 k-points, further k-points of its own for the field's response): 95 s on 16 vCPUs (AMD EPYC).", "Together these used 29 vCPU-minutes."]}}